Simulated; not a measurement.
{"material": "amorphous Si₆₄Ca₃₆ oxynitride with 29% N", "nominal_atomic_percent": {"Ca": 14.8, "N": 17.08, "O": 41.81, "Si": 26.31}, "how_its_cells_were_made": "The learned potential PET-MAD-S 1.6 cooled 6 melts of about 98 atoms (starting temperature 4000 to 4200 K) at 87 to 92 K/ps, with its pressure corrected to DFT's, to 45% of their starting temperature, and then to 300 K in a few ps. VASP, in r²SCAN+rVV10 without spin, then relaxed each glass's atoms and volume at 0 K. Springs kept the hot anions from pairing. So fast a quench leaves more disorder than a real glass has, and the composition may really crystallise or unmix.", "cell": "Number 3 of 6. One cell's values scatter about the glass's.", "atoms_in_the_cell": {"Ca": 14, "N": 16, "O": 40, "Si": 25}, "structure": {"method": "A learned potential's quench, last relaxed in r²SCAN+rVV10 by our DFT code.", "cubic_cell_side_angstrom": 10.763, "positions_angstrom": {"Ca": [[4.02, 0.82, 3.2], [7.53, 7.46, 9.72], [10.42, 8.88, 0.59], [7.03, 8.95, 2.97], [8.21, 4.98, 4.81], [1.94, 0.22, 0.03], [8.65, 2.42, 6.77], [9.75, 9.79, 4.52], [6.34, 10.57, 6.27], [3.68, 5.44, 9.47], [1.56, 3.12, 8.58], [10.57, 1.8, 2.6], [0.6, 7.93, 7.96], [10.16, 4.94, 0.06]], "N": [[8.75, 1.01, 9.22], [0.92, 5.78, 4.74], [10.43, 5.72, 2.28], [2.49, 7.37, 6.3], [6.84, 2.74, 10.1], [0.58, 1.58, 6.82], [8.75, 9.92, 6.97], [7.28, 4.71, 0.69], [9.86, 4.44, 6.57], [2.01, 4.46, 6.61], [7.72, 6.34, 2.97], [5.9, 5.25, 8.91], [8.95, 7.04, 7.29], [3.45, 7.05, 0.3], [5.01, 5.56, 2.24], [3.64, 4.85, 4.7]], "O": [[5.17, 6.35, 6.67], [8.22, 2.64, 4.47], [0.52, 3.12, 4.63], [10.46, 0.43, 0.56], [9.03, 7.0, 0.55], [7.53, 8.55, 5.2], [3.87, 3.19, 2.42], [1.73, 8.67, 9.81], [8.37, 0.31, 3.28], [2.43, 9.99, 1.98], [4.03, 9.74, 10.42], [4.17, 8.05, 2.75], [10.7, 2.8, 9.94], [9.02, 9.07, 9.6], [9.42, 8.41, 2.68], [6.75, 2.35, 2.28], [6.23, 0.18, 10.04], [3.0, 3.66, 10.5], [1.5, 7.72, 3.03], [2.35, 5.32, 2.44], [6.67, 1.45, 7.66], [8.53, 4.81, 9.03], [0.12, 5.81, 8.76], [4.1, 1.37, 0.62], [0.17, 10.32, 8.55], [5.56, 10.34, 1.82], [2.99, 9.51, 4.44], [6.15, 7.31, 1.0], [7.01, 4.34, 6.49], [8.96, 2.48, 0.95], [6.59, 8.35, 7.7], [1.97, 9.89, 6.83], [2.89, 2.14, 5.31], [1.76, 2.05, 1.5], [4.53, 9.06, 6.43], [2.36, 1.01, 8.73], [6.03, 0.94, 4.37], [4.49, 3.76, 7.06], [4.12, 7.78, 8.68], [0.77, 0.58, 4.24]], "Si": [[5.05, 0.02, 0.39], [7.06, 4.41, 9.72], [2.42, 5.89, 5.58], [9.76, 1.63, 10.48], [3.76, 4.72, 3.0], [5.08, 7.81, 7.37], [9.16, 6.85, 2.19], [3.36, 3.64, 5.89], [9.28, 10.26, 8.54], [0.48, 4.41, 5.67], [3.13, 2.69, 1.0], [1.05, 6.11, 3.07], [5.74, 4.88, 7.25], [2.94, 8.92, 5.95], [1.32, 0.37, 7.7], [7.04, 1.32, 9.2], [7.36, 1.54, 3.64], [7.38, 2.99, 0.95], [9.54, 5.55, 7.83], [3.29, 8.34, 10.05], [1.18, 1.73, 5.28], [4.54, 7.05, 1.51], [8.07, 8.34, 6.73], [2.72, 8.79, 2.96], [6.65, 5.85, 1.81]]}}, "density": {"method": "The volume that VASP's r²SCAN+rVV10 gave after the learned potential's quench.", "known_error": "It was 4% from the measured density (root mean square) in 45 oxide glasses and dense films.", "g_per_cm3": 2.83}, "thermal_conductivity": {"method": "Calculated by the harmonic theory of Allen and Feldman, in r²SCAN+rVV10 without spin, by our plane-wave PAW DFT code. That relaxed the cell's atoms again at its volume, to 0.003 eV/Å, and found its force constants by perturbation theory, at 500 eV and Γ. They were interpolated to 4×4×4 wavevectors, with the long-ranged forces of the Born charges. A mode's diffusivity sums its couplings to the others by the heat flux, and we gave that sum's delta function a Gaussian's standard deviation of 1.5 meV, which is four spacings of the lower half of the modes. The modes have Bose–Einstein statistics, and the structure is frozen at every temperature. Anharmonicity, the long free paths of sound waves, any electrons' heat and a film's interfaces are left out.", "known_error": "It usually reads low, and it failed its check on films. For about 55 bulk oxide glasses at room temperature, it gave a median 0.8 of the measured value, and 0.65 to 1.1 for eight in ten. About a quarter of those were measured as diffusivities, which we multiplied by our own heat capacities. For 19 oxide and nitride films the median was 0.8 too, but that range was 0.5 to 1.6, and it predicted the changes between one laboratory's films no better than assuming none. In–Zn and In–Ga–Zn oxides read 0.45 to 0.75, and no oxide of Hf or Zr could be checked. Other temperatures are nearly unchecked, and the cold values can be much lower still, as Si₃N₄'s was at 100 K.", "at_300_k_w_per_m_k": 0.965, "along_x_y_and_z_at_300_k_w_per_m_k": [0.889, 1.04, 0.968], "by_temperature_w_per_m_k": {"100 K": 0.484, "150 K": 0.68, "200 K": 0.81, "250 K": 0.9, "300 K": 0.965, "400 K": 1.05, "500 K": 1.1, "600 K": 1.14}}, "dielectric_response": {"method": "Perturbation theory in r²SCAN+rVV10 by our DFT code, on a shifted 2×2×2 mesh, with the ions' part from the harmonic modes at Γ. One soft mode can dominate that part in a cell.", "known_error": "These weren't themselves checked against measurements. In 356 oxide cells both constants were a median 2% above those of a method in VASP, whose static constant erred by about 25% against measured oxides. That one was 1.6 to 1.8 times too high for five of nine films with much La or Zr, and only 0.4 to 0.6 of the four highest measured constants, those of Nb₂O₅, SrTa₂O₆, LaLuO₃ and a bismuth borate.", "electronic_dielectric_constant": 2.99, "static_dielectric_constant": 8.84, "mean_born_charges_e": {"Ca": 2.39, "N": -2.18, "O": -1.9, "Si": 3.09}}, "run_times": ["r²SCAN+rVV10 relaxation, perturbation theory with a field and Allen–Feldman sums in our DFT code (95 atoms): 407 s on 16 vCPUs (AMD EPYC)."]}